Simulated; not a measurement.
{"formula": "K2TlScF6", "space_group": "R-3", "property": "band gap", "method": {"name": "HSE06, without phonons or spin–orbit coupling, but for the values that name the coupling", "program": "dft", "known_error": "In our tests on ten halides of Tl or Pb, HSE06 without spin–orbit coupling missed the measured gap by 0.3 eV on average, either way."}, "notes": ["The change that spin–orbit coupling makes to the gap is from HSE06 made self-consistent with it.", "In our tests on five halides of Tl or Pb, HSE06's gap with the coupling was 0.4 to 1.0 eV narrower than the measured one.", "Coordinates of k are in the reciprocal axes of the conventional cell."], "values": {"band_gap_eV": 6.08, "gap_type": "direct", "valence_top_at": "zone-boundary point k = (0, 0, 1.5)", "conduction_bottom_at": "zone-boundary point k = (0, 0, 1.5)", "least_direct_gap_eV": 6.08, "band_gap_with_spin_orbit_eV": 5.83, "least_direct_gap_with_spin_orbit_eV": 5.83}, "structure": {"cell": {"a": 6.513, "c": 15.04}, "sites": [["K", "6c", 0, 0, 0.2678], ["Tl", "3a", 0, 0, 0], ["Sc", "3b", 0, 0, 0.5], ["F", "18f", 0.0254, 0.263, 0.579]], "relaxed_in": "r²SCAN", "starting_structure": "a calculated one from the Alexandria database"}, "ground_state": {"method": "r²SCAN", "program": "dft", "energy_above_hull_meV_per_atom": 23, "band_gap_eV": 5.29, "band_gap_with_spin_orbit_eV": 5.01, "magnetic_order": "none"}, "notes_on_the_results": {"notes": ["The valence bands are as high at the zone-boundary point k = (0.5, 0, 0.5), to within 0.01 eV."]}, "run_times": {"this_property": ["HSE06 single point with band energies, 2 runs (10 atoms, 3×3×3 k-mesh): 8 s (bands at 3 k-points) and 16 s (bands at 2 k-points) on 16 vCPUs.", "HSE06+SOC single point with band energies (10 atoms, 3×3×3 k-mesh, bands at 2 k-points): 67 s on 16 vCPUs (Intel Xeon).", "Together these used 24 vCPU-minutes."]}}